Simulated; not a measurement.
{"formula": "Sc4CoAl", "space_group": "F-43m", "property": "orbital make-up of the electronic states", "method": {"name": "r²SCAN, with Löwdin's projections of the states", "program": "our DFT code", "known_error": "In our tests on 61 crystals, our DFT code and VASP agreed within 0.05 eV on a centre and 1 point on a share nine times in ten, but another choice of orbitals often changes a share by 10 to 60% of itself, and typically moves a centre by 0.1 eV, or by 0.3 for an early metal's d and 0.7 for a metal's p."}, "notes": ["Our DFT code projects the states on free atoms' orbitals, made orthogonal by Löwdin's method, and our own script averages over energy, so counts and shares are approximate.", "A shell's centre is the mean energy of the middle 80% of its filled states, over all its element's atoms, and its marks are the means around their 10% and 90% points. Its count includes its share of the bonds, so a formally empty shell has one too.", "Energies are from the Fermi level, and states are counted down to −12 eV, or −17 for Sc 3d and Al 3p. A shell may have gaps between its marks, so its centre is a mean and needn't be a level. Weight in a distant band can pull a mark far out, and the centre too.", "Densities of states are of both spins, and are converged to about 5%, except beside narrow peaks and in dips. Those at the Fermi level are averaged over about 0.1 eV, so beside a steep edge they take in its tail.", "The rest of the states lies in shells that aren't named, such as most elements' outer s, or in no orbital, as between the atoms. Most metals' empty p shells aren't projected on, so their neighbours' counts and shares take in part of that weight.", "The d shell of Sc is wide enough to take in part of the neighbours' states, so its weight in the filled states and at the Fermi level can be too high.", "The remaining notes are on the crystal's structure and ground state.", "r²SCAN puts the magnetic metals Cr, Fe and Co too low in energy beside many of their compounds, so one that has been made can seem unstable, most of all where that element is among its competing phases."], "caution": "The crystal's structure or ground state is in some doubt; see the notes after the results.", "structure": {"cell": {"a": 12.419}, "sites": [["Sc", "16e", 0.1, 0.1, 0.1], ["Sc", "24f", 0.3101, 0, 0], ["Sc", "24g", 0.5579, 0.25, 0.25], ["Co", "16e", 0.8908, 0.8908, 0.8908], ["Al", "16e", 0.3297, 0.3297, 0.3297]], "relaxed_in": "r²SCAN", "starting_structure": "a calculated one from the Alexandria database"}, "values": {"filled_shells": {"Sc 3d": {"electrons_per_atom": 1.9, "centre_eV": -1.27, "lower_mark_eV": -2.9, "upper_mark_eV": -0.2}, "Co 3d": {"electrons_per_atom": 8.0, "centre_eV": -1.63, "lower_mark_eV": -2.2, "upper_mark_eV": -0.9}, "Al 3p": {"electrons_per_atom": 2.7, "centre_eV": -2.33, "lower_mark_eV": -5.5, "upper_mark_eV": -0.4}}, "states_at_the_fermi_level_per_eV_per_atom": 0.68, "mean_states_per_eV_per_atom_in_ranges_from_the_fermi_level": {"−1.5 to 0 eV": 0.99, "−0.3 to 0 eV": 1.05, "0 to 0.3 eV": 0.74, "0 to 1.5 eV": 0.99}, "shares_at_the_fermi_level_percent": {"Sc 3d": 67, "Co 3d": 8, "Al 3p": 7, "the rest": 17}, "states_at_the_fermi_level_per_eV_per_atom_of_its_element": {"Sc 3d": 0.69, "Co 3d": 0.32, "Al 3p": 0.3}}, "ground_state": {"method": "r²SCAN", "program": "our DFT code", "energy_above_hull_meV_per_atom": 13, "magnetic_order": "ferrimagnetic", "kind_of_order_is_decided_in_this_method": false}, "notes_on_the_results": {"notes": ["Within 1.5 eV of the Fermi level the density of states, per eV and atom and averaged over about 0.1 eV, is highest (1.76) at the lower end of that range. Within 1.5 eV of the Fermi level it is lowest (0.50) at +0.10 eV.", "The remaining notes are on the crystal's structure and ground state.", "The magnetic order is undecided, since the lowest states are too close to rank with confidence. DFT often gives a metal weak moments that the real one lacks, so this one's may not be real."]}, "run_times": {"this_property": ["Our DFT code, r²SCAN single point with density of states (24 atoms, 5×5×5 k-mesh, 9×9×9 k-mesh for the density of states, spin-polarised): 2.3 min on 16 vCPUs (AMD EPYC)."]}}